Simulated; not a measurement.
{"formula": "BaMn2As2", "space_group": "I4/mmm", "property": "the elastic constants, and the bulk, shear and Young's moduli, in HSE06", "method": {"name": "small strains in HSE06, starting from the crystal as relaxed in HSE06", "program": "dft", "run_in": "HSE06", "as_run": ["The DFT code strained the relaxed crystal in HSE06. Its stresses aren't corrected for its coarse k-mesh, since we make no such correction for a magnetic insulator."], "in_general": "The crystal is relaxed in HSE06, with D3 dispersion if its ground state is in HSE06+D3 or has layers, chains or molecules, and strained slightly along each independent direction, in its magnetic order. Each cell's atoms are relaxed on a coarse k-mesh, and r²SCAN's change of stress on a fine one corrects for that, except in magnetic, correlated or nearly gapless insulators. The moduli are Hill's means at 0 K. The DFT code relaxes the crystal and each strained cell's atoms, and gives the stresses. Our own scripts combine them and fit the constants."}, "notes": ["The DFT code strained the relaxed crystal in HSE06. Its stresses aren't corrected for its coarse k-mesh, since we make no such correction for a magnetic insulator."], "structure": {"cell": {"a": 4.219, "c": 13.568}, "sites": [["Ba", "2a", 0, 0, 0], ["Mn", "4d", 0, 0.5, 0.25], ["As", "4e", 0, 0, 0.3619]], "relaxed_in": "HSE06", "starting_structure": "a calculated one from the Materials Project"}, "values": {"bulk_modulus_in_HSE06_in_GPa": 47, "shear_modulus_in_HSE06_in_GPa": 27, "Young's_modulus_in_HSE06_in_GPa": 69}, "notes_on_the_results": {"notes": ["Elastic constants in GPa (atoms relaxed under strains of about 1%, x along a and y in the plane of a and b): C₁₁ = 109, C₁₂ = 12.5, C₁₃ = 27.1, C₃₃ = 76.8, C₄₄ = 18.7, C₆₆ = 31.2.", "A polycrystal, by Hill's mean: bulk modulus 47.4 GPa, shear modulus 27.2 GPa, Young's modulus 68.6 GPa, Poisson's ratio 0.26."]}, "run_times": {"this_calculation": ["HSE06 relaxation in a fixed cell for the elastic constants, 5 runs (5 atoms, 75 k-points, spin-polarised): from 16 s (1 step) to 34 s (4 steps) on 16 vCPUs (AMD EPYC), summing to 2.3 min."]}}